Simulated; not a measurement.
{"film": "amorphous In–Zn oxide (In:Zn = 2:1)", "defect": "an oxygen vacancy", "method": "Plane-wave PAW DFT in VASP 6.6.1, with the potentials In_d, Ga_d_GW, Zn, O and H, at 450 eV, in a periodic amorphous cell of about 72 metal atoms, made self-consistent at the one k-point (¼, ¼, ¼). Each run begins with a rough one in PBEsol, which in a charged cell gives a BRMIX warning, as it starts from neutral atoms. Every run is a single point at a structure that r²SCAN relaxed in our DFT code, in a cell that a learned potential had quenched. A defect's structure is a minimum from a search about one site. It needn't be the lowest there, nor its charge the stable one. The cell has one defect for about 100 O, and a uniform background cancels any charge. Its O are matched to the perfect film's by the least movement, which also names any vacant site, and a distance from the defect is from the nearest of that site and its H. r²SCAN and LAK are meta-GGAs, and HSE06 is a screened hybrid. A shift is a core electron's binding energy, as XPS sees it, less its element's mean in the perfect cell. An initial-state shift has no hole, and is that of the depth of r²SCAN's 1s level, for the metals too. A shift with the hole comes from the cost in total energy of taking an electron from one atom's O 1s, In 3d, Ga 2p or Zn 2p shell and out of the cell, while the valence electrons relax, without spin, and the atoms and the other core electrons are held. That cost less the 1s level's depth is set against its mean over eight O, or two atoms of that metal, drawn at random from the perfect cell, and the difference is added to the initial-state shift. A defect's cell is aligned with the perfect one on the levels of the half of the atoms that lie furthest from the defect. The atoms described are any hydroxyl's O, the nearest metal to any H on metal and, where electrons are trapped, the nearby metal or pair of metals whose spheres gain most s electrons in r²SCAN. Beside an H, those must also match the metals that hold the electrons in our DFT code. If that leaves no O or no metal, the most changed one is added, which is that within 4 Å whose 1s level the defect moves most, up or down. In, Ga and Zn count as bonded to O within 2.65, 2.35 and 2.5 Å, and to H within 2.45, 2.2 and 2.25, and H to O within 1.3.", "film's_making": "The film is modelled by 8 cubic, periodic and stoichiometric cells of 168 atoms, with no surface and no hydrogen of their own. A learned potential cooled each from a melt, at 30 K/ps from 1,900 to 700 K, at no pressure. Most compositions were cooled more slowly, but those like this one then tend to crystallise. r²SCAN relaxed the cells to zero pressure, though a cube keeps a shear stress of about 1 GPa, and aged them: it put a vacancy (neutral, and +2) or a proton at each O, or a hydride beside each metal atom, relaxed, undid that and relaxed again, and kept any form that was over 0.04 eV lower with no O–O or metal–metal bond. A wider search can still find lower ones. A sputtered or ALD film isn't made so, and its structure may differ.", "known_errors": "An initial-state shift can have the wrong sign beside a defect: in our first 450 or so defects, r²SCAN's hole added 0.4 to 1.0 eV at a hydroxyl, and took 0.3 to 1.0 eV from a metal with trapped electrons, 0.2 ± 0.1 from a hydride's metal and 0.1 ± 0.2 from an O beside a vacancy. Beside a charged defect that was alone, with no free carriers, the shifts would be roughly 0.2 eV higher for each positive charge and lower for each negative one, which can be 100% of them, and that isn't added. The few drawn atoms leave the zero of the shifts with a hole unsure by about 0.04 eV, or 8% of a shift of 0.5 eV. In five defects' cells, a cutoff of 600 eV or four k-points moved r²SCAN's shifts by at most 0.01 eV, or 2% of their mean size. Between gases, such shifts were within about 5% of those of PySCF with all electrons, though each metal had only two or three gases. No larger cell was tried, and no second code has repeated a film.", "lab_check": "Against hydroxyls' measured O 1s shifts in eight crystalline hydroxides and oxyhydroxides, r²SCAN's were 14% (0.16 eV) off on average, mostly too small, which passes our bar of 25%. LAK's and HSE06's were 12% off. In amorphous InGaZnO₄, ZnGa₂O₄ and ZnAl₂O₄, seven separations of O 1s from a metal's line, less the same in that metal's own oxide, were 92% (0.23 eV) off in r²SCAN, which misses that bar, though the sources themselves scatter by 0.1 to 0.3 eV. The shifts of metal–metal bonds in GaSe and InSe had the right sign and were 33% too small, but are too few for a test. No shift at a vacancy or a hydride was checked.", "series": "XPS shifts: oxygen vacancies in amorphous In–Zn oxide (In:Zn = 2:1)", "cell": {"name": "cell 7, site 121", "atoms_with_no_defect": "In48 Zn24 O96", "side_Å": 13.01, "film's_density_g/cm³": 6.48}, "charge": "+2", "metals_about_the_vacant_site_in_the_perfect_film": "In2Zn2", "atoms_within_4_Å_of_the_defect_or_described_below,_by_their_numbers_in_this_cell,_xyz_in_Å": "the vacant site: 0.00 0.00 0.00; Zn 65: 0.03 -0.40 2.06; In 37: -2.30 0.58 0.22; O 84: -1.30 1.28 -1.60; Zn 48: -0.64 -2.24 -0.90; In 7: 0.07 2.62 -0.52; O 99: -1.22 2.13 1.09; O 158: -1.82 -0.85 1.82; O 110: 1.29 -2.01 -1.37; O 118: 1.68 1.59 -1.54; O 119: 1.67 -1.39 1.75; O 140: -2.24 -1.25 -1.30; In 18: 2.10 -0.32 -2.33; O 160: -0.58 -3.35 0.79; O 95: 0.55 0.99 3.32; In 5: 3.11 1.63 0.10; O 130: 3.49 -0.32 -0.46; O 78: 1.65 3.14 0.78; In 10: -1.84 -0.16 -3.16; In 4: 2.81 -2.36 0.07; O 166: 0.26 -1.02 -3.56", "atoms": [{"line": "O 1s of atom 84", "is": "the most changed O within 4 Å", "neighbours_(and_how_many_O_each_metal_has)": "Zn at 1.96 Å (4 O), In at 2.18 Å (5 O), In at 2.19 Å (6 O), In at 2.20 Å (5 O)", "from_the_defect_Å": 2.42, "in_the_perfect_film": "Zn at 1.89 Å (4 O), In at 2.11 Å (6 O), In at 2.18 Å (6 O), In at 2.27 Å (6 O)", "moved_from_there_Å": 0.25, "initial-state_shift_in_r²SCAN_eV": 0.15, "of_which_the_change_from_the_perfect_film_eV": 0.69, "shift_with_the_hole_eV": {"r²SCAN": 0.17, "LAK": 0.17, "HSE06": 0.17}}, {"line": "Zn 2p of atom 65", "is": "the most changed metal within 4 Å", "neighbours": "O at 1.92, 1.93 and 1.94 Å; nearest metal In at 2.83 Å", "from_the_defect_Å": 2.1, "in_the_perfect_film": "O at 1.90, 1.96, 2.01 and 2.11 Å; nearest metal In at 2.93 Å", "moved_from_there_Å": 0.26, "initial-state_shift_in_r²SCAN_eV": 0.87, "of_which_the_change_from_the_perfect_film_eV": 1.09, "shift_with_the_hole_eV": {"r²SCAN": 0.71, "LAK": 0.73, "HSE06": 0.74}}], "other_atoms_within_4_Å": {"columns": "the atom (and its neighbours), its distance from the defect in Å, its initial-state shift in r²SCAN, and the change in that from the perfect film, in eV", "rows": ["In 37 (5 O, was 6 O) 2.38 0.29 0.59", "Zn 48 (4 O, was 5 O) 2.50 0.65 0.56", "In 7 (5 O, was 6 O) 2.67 0.17 0.44", "O 99 (In3) 2.69 -0.09 0.64", "O 158 (In3Zn) 2.71 0.60 0.62", "O 110 (In3Zn) 2.76 0.41 0.26", "O 118 (In4) 2.78 0.39 0.15", "O 119 (In3Zn) 2.78 0.07 0.36", "O 140 (In3Zn) 2.87 0.49 0.56", "In 18 (6 O) 3.15 0.55 0.08", "O 160 (In2Zn2) 3.49 0.54 0.25", "O 95 (InZn3) 3.51 0.11 0.10", "In 5 (5 O) 3.52 0.06 0.08", "O 130 (In4) 3.54 0.25 0.04", "O 78 (In3Zn) 3.63 0.11 0.11", "In 10 (6 O) 3.66 0.24 0.29", "In 4 (6 O) 3.67 -0.28 0.07", "O 166 (In4) 3.71 0.28 0.16"]}, "initial-state_shifts_in_r²SCAN_of_the_cell's_95_O": {"mean_change_from_the_perfect_film_of_the_12_within_4_Å_eV": 0.33, "greatest_eV": {"here": 0.92, "at_the_same_sites_in_the_perfect_film": 0.89}, "number_over_+0.8_eV": {"here": 1, "at_the_same_sites_in_the_perfect_film": 1}}, "rough_addition_to_the_shifts_beside_the_defect_if_it_were_alone,_with_no_background_or_free_carriers,_as_a_point_charge_in_the_film's_calculated_static_permittivity_eV": 0.36, "mean_seconds_for_one_hole_on_16_vCPUs,_with_the_last_two_starting_from_r²SCAN's_orbitals": {"the start in PBEsol": 310, "r²SCAN": 650, "LAK": 562, "HSE06": 2747}, "run_times": ["r²SCAN ground state, with core levels and field gradients, in VASP, 2 runs (167 to 168 atoms): 639 to 737 s each on 16 vCPUs (AMD EPYC, Intel Xeon).", "single points with a core hole in r²SCAN, then LAK, then HSE06, in VASP, 2 runs (167 atoms): 3,216 to 5,327 s each on 16 vCPUs (AMD EPYC).", "LAK ground state, with core levels and field gradients, in VASP (167 atoms): 946 s on 16 vCPUs (Intel Xeon).", "HSE06 ground state, with core levels and field gradients, in VASP (167 atoms): 2,639 s on 16 vCPUs (Intel Xeon)."]}